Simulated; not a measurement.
{"formula": "CuP2", "space_group": "C2/c", "property": "optical response and colour of a metal", "method": {"name": "r²SCAN", "program": "dft", "known_error": "In our tests on 21 metals, its reflectance near 633 nm missed the measured one by 4 percentage points in the median, but by 19 to 28 in copper, TiN and AuAl₂, and in an earlier test by 38 in VN."}, "notes": ["The spectrum is that of independent particles, without local fields or spin–orbit coupling. The free electrons' damping isn't calculated, but taken as 0.1 eV. The transitions between bands are smeared by 0.1 eV, and their lifetimes, which would smooth peaks and dips, are left out.", "A reflectance is a flat surface's at normal incidence, and the colour is that of its mirror reflection in daylight. They and ε are means over polarisations. The film is free-standing and has that mean ε, and the sunlight is AM1.5G. The sphere is far smaller than the wavelength, and a value for a range is a mean over photon energy.", "r²SCAN puts the filled d bands of Cu too high, so any transitions from them begin too low, in a true metal by some tenths of an eV.", "The lowest plasmon is taken as the first energy at which ε₁ rises through zero with an ε₂ under 2, or under 5 if that zero is sharp."], "values": {"unscreened_plasma_energy_of_free_electrons_eV": 4.48, "least_unscreened_plasma_energy_over_polarisations_eV": 2.91, "polarisation_of_plasmon_and_onset": "in the direction in which the crystal conducts best", "lowest_plasmon_eV": null, "interband_onset_eV": null, "reflectance_percent": {"450 nm": 46, "550 nm": 44, "633 nm": 40, "650 nm": 39}, "permittivity_at_633_nm": {"ε1": 13, "ε2": 11}, "interband_ε2": {"0.5 eV": 19, "0.75 eV": 15, "1 eV": 14, "1.25 eV": 8.7, "1.5 eV": 5.3, "2 eV": 11, "3 eV": 16, "5 eV": 10}, "colour_CIELAB": {"L*": 72, "a*": -2, "b*": -3, "C*": 3}, "sunlight_absorbed_by_an_opaque_piece_percent": 53, "daylight_through_a_10_nm_film_percent": 29, "width_of_hyperbolic_range_eV": 0.14, "absorption_of_a_small_sphere_in_water_um2_per_um3": {"400 to 700 nm": 10, "700 to 1350 nm": 8.2}, "mean_interband_ε2_from_800_to_2500_nm": 12}, "structure": {"cell": {"a": 6.366, "b": 5.889, "c": 5.931, "beta": 120.76}, "sites": [["Cu", "4c", 0.25, 0.25, 0], ["P", "8f", 0.2007, 0.12, 0.3432]], "relaxed_in": "r²SCAN", "starting_structure": "a calculated one from the Alexandria database"}, "ground_state": {"method": "r²SCAN", "program": "dft", "energy_above_hull_meV_per_atom": 104, "magnetic_order": "none"}, "notes_on_the_results": {"notes": ["The free electrons' plasma energy is 4.48 eV (5.5 along c, 4.6 along b and 2.9 perpendicular to the bc plane). The plasmon is given for light polarised in the direction in which the crystal conducts best. That polarisation's ε₁ first rises through zero at 1.50 eV, but with an ε₂ of 6.1 that is too damped to count as a plasmon. That polarisation has no plasmon up to 19 eV.", "Up to 8 eV, the mean ε₂ of the transitions between bands has a local peak of 16 at 2.6 eV. For light polarised in the direction in which the crystal conducts best, the ε₂ of the transitions between bands is already over 1 at 0.3 eV, the lowest energy that is looked at, so no onset is given.", "At 633 nm, depending on the polarisation, the reflectance runs from 38 to 45%, a contrast of 8 points by the unrounded values.", "Between 0.5 and 5 eV, a small sphere of it in water absorbs with its most prominent peak at 1.44 eV, where its cross-section for each volume is 14 μm² per μm³ and ε is −1.9 + 6.8i for the polarisation that absorbs most. By 5 eV that cross-section has risen further, to 46. The sphere's plasmon needs ε₁ near −3.5 and a small ε₂.", "From 1.12 eV to 1.26 eV the crystal is hyperbolic: ε₁ is negative for one polarisation and positive for another, and in both larger in size than ε₂. The loss matters least at 1.16 eV, where ε is −13 + 12i along c and 6.4 + 5.5i perpendicular to the bc plane. Its lower end is set by the positive ε₁, and just beyond it ε is 5.6 + 5.8i perpendicular to the bc plane. Its upper end is set by the negative ε₁, and just beyond it ε is −8.6 + 8.9i along c.", "The remaining notes are on the crystal's structure and ground state.", "The crystal lies 104 meV per atom above another structure of this formula, a measured one (COD 1541349) in space group P2_1/c."]}, "run_times": {"this_property": ["r²SCAN single point with independent-particle optics (6 atoms, 600 k-points, 60 bands, k·p interpolation between the k-points): 67 s on 4 vCPUs (Intel Xeon)."]}}